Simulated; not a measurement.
{"formula": "Sc4InSbO", "space_group": "Cmcm", "property": "a calculation that gave no result", "of": {"calculation": "magnetocrystalline anisotropy", "settings": {"functional": "r2SCAN", "self-consistent": false}}, "method": {"name": "magnetocrystalline anisotropy, for the crystal as relaxed in r²SCAN", "program": "dft"}, "caution": "The crystal's structure or ground state is in some doubt; see the notes after the results.", "structure": {"cell": {"a": 6.077, "b": 15.305, "c": 6.076}, "sites": [["Sc", "4c", 0, 0.0863, 0.25], ["Sc", "4c", 0, 0.4139, 0.25], ["Sc", "8d", 0.25, 0.25, 0], ["In", "4c", 0, 0.6074, 0.25], ["Sb", "4c", 0, 0.8918, 0.25], ["O", "4c", 0, 0.2497, 0.25]], "relaxed_in": "r²SCAN", "starting_structure": "a calculated one from the Alexandria database"}, "ground_state": {"method": "r²SCAN", "program": "dft", "energy_above_hull_meV_per_atom": 73, "magnetic_order": "ferromagnetic"}, "notes_on_the_results": {"notes": ["The anisotropy is not settled, since the spins' response to spin–orbit coupling could not be solved.", "The remaining notes are on the crystal's structure and ground state.", "DFT often gives a metal weak moments that the real one lacks, so this one's may not be real."]}, "run_times": {"this_calculation": ["r²SCAN single point with force-theorem magnetic anisotropy, stopped by an error (14 atoms, 162 k-points, spin-polarised): 57 s on 16 vCPUs (AMD EPYC)."]}}